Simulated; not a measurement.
{"formula": "Cs4U(SCN)8", "space_group": "P4/n", "property": "lattice thermal conductivity", "of": {"temperature_K": 300}, "method": {"name": "the phonons' Boltzmann equation with three-phonon, four-phonon and isotope scattering but none by spins, and wave-like tunnelling between branches, on forces from r²SCAN+rVV10", "program": "The DFT code, phono3py 4.13 and FourPhonon 1.3, with our own scripts for the force constants", "known_error": "In our tests near 300 K, some in PBEsol, crystals that were too anharmonic for this method or had imaginary modes came out at 0.3 to 4 times the measured value."}, "notes": ["The crystal is taken as perfectly ordered, and any mixing of its elements on one kind of site, as in a solid solution, would usually lower the conductivity, and greatly if their masses differ widely.", "The forces are those of the ferromagnetic state that was calculated, at 0 K. Heat that the spins carry is left out, and so is their scattering of phonons. That scattering would lower the lattice's part, above all where the spins are disordered. In our test at 300 K, MnF₂, MnO and MnTe, and NiO and Fe₂O₃ with a U, came out at 0.7 to 1.4 times their measured conductivities, but Cr₂O₃ at 3.4 times.", "An element's sites are numbered in the order in which the structure lists them.", "Wavevectors q are in the reciprocal axes of the conventional cell.", "The vibrations are calculated without spin–orbit coupling, which can shift them with such heavy atoms.", "The remaining notes are on the crystal's structure and ground state.", "A partly filled 5f shell has several states in r²SCAN, and a calculation can end in one that is up to 0.1 eV per atom above the lowest, with another gap and another ranking of the magnetic orders.", "The ground state's moments on uranium are the spins alone, without the orbital moments that spin–orbit coupling brings. The real moments on uranium, and their order, may be quite different, or they may vanish.", "r²SCAN puts the filled 5f levels of uranium too high and the empty ones too low, so the real gap may be much wider than r²SCAN's.", "With spin–orbit coupling a gap in r²SCAN+rVV10 is usually too narrow, so it needn't be nearer the real one than the gap without.", "r²SCAN+rVV10 can choose the wrong magnetic order, or give one to a crystal that really has none."], "caution": "Some of these results are doubtful; see the notes after them.", "structure": {"origin_choice": 2, "cell": {"a": 11.642, "c": 11.269}, "sites": [["Cs", "8g", 0.0899, 0.6082, 0.2454], ["U", "2c", 0.25, 0.25, 0.3064], ["C", "8g", 0.0013, 0.3478, 0.1407], ["C", "8g", 0.0213, 0.1687, 0.4986], ["N", "8g", 0.0841, 0.1983, 0.4223], ["N", "8g", 0.086, 0.3207, 0.1909], ["S", "8g", 0.067, 0.8757, 0.4015], ["S", "8g", 0.117, 0.6161, 0.9245]], "relaxed_in": "r²SCAN+rVV10", "starting_structure": "a calculated one from the Open Quantum Materials Database"}, "values": {"conductivity_W_per_m_K": null}, "ground_state": {"method": "r²SCAN+rVV10", "program": "dft", "energy_above_hull_meV_per_atom": 139, "magnetic_order": "ferromagnetic", "kind_of_order_is_decided_in_this_method": false}, "notes_on_the_results": {"notes": ["The conductivity isn't settled, since at 300 K the calculated widths of its phonons are on average 51.9% of their frequencies, counting none as over 100%, and we trust this perturbation theory only up to 8%. Without four-phonon scattering, whose calculated rates are unsure once they are so high, the mean width would be 9.2%. The fitted force constants give no imaginary phonon.", "The solution itself came to 0.52 W/(m K), as a mean over directions. That and the figures below may be far off, and count as no values. In our tests, crystals that were too anharmonic mostly came out at 0.4 to 0.9 times their measured conductivities, but CuI at 4 times. The force constants were fitted to the forces in 36 randomly displaced supercells, with Born charges found by perturbation theory with PBEsol+U, on the crystal as relaxed in that, with a U of 4 eV on uranium.", "By direction, the solution came to 0.50 W/(m K) in the plane of a and b, and 0.55 along c.", "The heat capacity is 1.19 MJ/(m³ K). In displacements as large as classical thermal motion's, the cubic forces are 18% of the harmonic ones. The strongest bonds set that figure, which says little of a loosely held atom. Over all the modes, most of which carry little heat, the phonons' widths are on average 51.9% of their frequencies, and would be 9.2% without four-phonon scattering. Four-phonon collisions make 70% of the scattering of those that carry the heat.", "Half of the heat is carried by phonons below 14 cm⁻¹, and nine tenths below 110, in a spectrum that reaches 2138 and whose widest gap runs from 868 to 2065. Half is carried by free paths of over 1.7 nm, in modes that hold 0.30% of the heat capacity. Half is carried by phonons that are faster than 1.1 km/s, and half by those that live longer than 1.5 ps. These medians follow whichever modes still carry the heat, so more scattering can raise them.", "By frequency, in steps of 20 cm⁻¹ from zero, the shares of the heat are 73, 12, 2, 1, 1, 1, 0, 1, 2 and 3%, with 4% above 200. By branch, counted from the lowest at each wavevector, the first 6 carry 34, 19, 20, 2, 1 and 1%, and the other 168 together 21%.", "These are the 8 modes with the largest shares of the heat on this mesh of 125 wavevectors, each with its number of equivalent wavevectors, its frequency, speed and lifetime, and their joint share: branch 3 at q = (1/5, 0, 0), ×4, 14 cm⁻¹, 2.3 km/s, 2.0 ps, 9.9%; branch 1 at q = (1/5, 0, 0), ×4, 7 cm⁻¹, 1.1 km/s, 6.9 ps, 7.8%; branch 1 at q = (1/5, 1/5, 1/5), ×8, 13 cm⁻¹, 1.2 km/s, 2.8 ps, 5.4%; branch 2 at q = (1/5, 0, 0), ×4, 7 cm⁻¹, 1.2 km/s, 4.1 ps, 5.3%; branch 1 at q = (1/5, 0, 1/5), ×8, 10 cm⁻¹, 1.2 km/s, 2.4 ps, 5.0%; branch 1 at q = (1/5, 1/5, 0), ×4, 9 cm⁻¹, 1.1 km/s, 5.1 ps, 4.4%; branch 3 at q = (0, 0, 1/5), ×2, 15 cm⁻¹, 2.3 km/s, 1.5 ps, 3.8%; branch 2 at q = (1/5, 1/5, 1/5), ×8, 14 cm⁻¹, 1.2 km/s, 1.6 ps, 3.2%. The modes nearest Γ also stand for the longer waves that the mesh misses, so their shares, and those of the lowest frequencies, depend on the mesh. The four-phonon rates are sampled at random, so the lifetime and share of a mode that is scattered mostly that way can be far off.", "It would be 12% higher without four-phonon scattering, the same with one isotope of each element, and the same by relaxation times. Tunnelling between modes gives 97% of it, or 0.50 W/(m K), which is left out of the shares of the heat above. In grains of 100 nm, whose walls scatter every phonon, it is 0.52 W/(m K), or 100% as much. That includes 0.50 W/(m K) of tunnelling, which was calculated again with the walls' scattering added to the modes' widths. Of the heat in those grains, tunnelling aside, half is carried below 14 cm⁻¹ and nine tenths below 114, and the lowest three branches carry 73%. With tunnelling, the conductivity within such a grain is 0.50 W/(m K) along a, 0.50 along b and 0.55 along c. Tunnelling isn't calculated again for the mean values without four-phonon scattering and with one isotope of each element, but is held at 0.50 W/(m K).", "By the fitted force constants, the lowest optical mode at Γ is 22 cm⁻¹, moving the atoms mostly perpendicular to c, with 62% of its kinetic energy on Cs and 26% on S (19% on S1); and the lowest mode of the waves that double the cell, at Z, is 15 cm⁻¹, moving the atoms mostly perpendicular to c, with 45% of its kinetic energy on Cs, 21% on U and 18% on S (13% on S1). Under 40 cm⁻¹ the fit can be off by tens of cm⁻¹, and can hide a weak instability. A mode can be low because its atoms are heavy, so these shares needn't show which atom is held most loosely.", "At 300 K its phonons are strongly damped. Heat then also shifts their frequencies, which is left out, and can change the value by a third or more. The widths and the four-phonon share may be too high, and the conductivity too low, since the crystal has stiff bonds, with phonons up to 2138 cm⁻¹, and where such bonds swing, as in a molecular ion, this method can overstate four-phonon scattering.", "A separate calculation of its harmonic spectrum, by frozen waves, found no imaginary mode at its own wavevectors.", "The remaining notes are on the crystal's structure and ground state.", "The magnetic order is undecided, since the lowest states are too close to rank with confidence. The spins lie 9.3 Å or more apart and hardly couple, so they would be paramagnetic at all but the lowest temperatures.", "The ground state's band edges weren't searched for again with spin–orbit coupling, so its gap with that may be too wide."]}, "run_times": {"this_property": ["Drawing of randomly displaced supercells: 7 s on 4 vCPUs (AMD EPYC).", "r²SCAN+rVV10 single point, 39 runs (spin-polarised): from 2.5 min (174 atoms, 1 k-point) to 26 min (290 atoms, 4 k-points) on 16 vCPUs, summing to 6.1 h.", "r²SCAN+rVV10 single point (290 atoms, 4 k-points, spin-polarised): 12 min on 32 vCPUs (Intel Xeon).", "PBEsol+U single point, 3 runs (58 atoms, spin-polarised): from 84 s (8 k-points) to 19 min (36 k-points) on 16 vCPUs (Intel Xeon), summing to 26 min.", "PBEsol+U search for the lowest filling of the orbitals (58 atoms, 2 k-points, spin-polarised, light settings): 3.9 min on 16 vCPUs (Intel Xeon).", "PBEsol+U relaxation (58 atoms, 8 k-points, spin-polarised, 8 steps): 3.6 min on 16 vCPUs (AMD EPYC).", "PBEsol+U single point with band energies, 3 runs (58 atoms, 36 k-points, spin-polarised): from 2.4 min (bands at 5 k-points) to 3.1 min (bands at 15 k-points) on 16 vCPUs, summing to 7.9 min.", "PBEsol+U DFPT permittivity and Born charges with their ground state (58 atoms, 3×3×3 k-mesh, 4×4×4 k-mesh for the field's response in a reduced basis, spin-polarised): 33 min on 32 vCPUs (Intel Xeon).", "phono3py and FourPhonon, phonon Boltzmann transport with three-phonon scattering and randomly sampled four-phonon processes, after a fit of force constants to given forces (58 atoms, 125 three-phonon q-points): 18 min on 16 vCPUs (AMD EPYC).", "Together these used 137 vCPU-hours."]}}